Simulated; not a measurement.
{"material": "amorphous SiO₂/largely crystalline HfO₂ with an oxide layer of 75% Be and 25% Ti", "family": "dipole layers between amorphous silica and largely crystalline hafnia", "design": {"dopant": "Ti", "codopant": "Be", "share": 75}, "added_cations_1e14_per_cm2": {"Be": 5.44, "Ti": 1.81}, "method": "Learned potentials made this structure. NEP89 quenched the two films, and PET-MAD relaxed them, and then, with every mass set to 25 u, melted the middle of the stack at 5000 K, held it at 3200 K for 4.5 ps, cooled it to 1400 K in 9 ps and then to 100 K, and relaxed it. r²SCAN at 500 eV (PAW, Γ point, dipole correction) then relaxed it for up to 12 steps, towards 0.12 eV/Å. Atoms tagged 0 stayed where the potentials put them, and those tagged 2 moved as one body. The undoped stacks' and crystalline oxides' values were calculated beforehand in the DFT code, with the same PAW files. A threshold shift is the vacuum step of a blank, which is the same stack with a layer of HfO₂, less this stack's.", "check_against_measurements": "This method missed its check: for six elements, differences between mean shifts were 0.32 V off, where 0.25 was allowed and predicting no change gives 0.44. That supports a large change's direction, and not its size. The other quantities are unchecked. No measured shift was compared for Be. Measured with Ti alone, in other stacks: about +0.25 V for 1 nm of its oxide (Maeng et al., Applied Physics Letters 96, 082905, 2010).", "limits": "There is no silicon channel, gate metal or fixed charge, and the layer was put at the interface by hand. The potentials have no explicit long-range electrostatics. PET-MAD's energies favour large dipoles more than r²SCAN's do, so it probably exaggerates differences between layers. The slab's free faces can set its gap. The melt's height is fixed by an assumed volume for each oxide, which the added thickness mostly repeats.", "note": "This is one small glass. Its step scatters from glass to glass by 0.6 to 1.2 V, depending on the layer, so only the mean of many is a prediction. A state's shares are as the DFT code divides it among the atoms, and another division would give other shares.", "zero_of_the_shifts": "The blank only adds HfO₂ to HfO₂, which should shift nothing, yet its vacuum step lies 0.26 ± 0.05 V from that of the stack with no layer, for an unknown cause. So the zero of these shifts is unsure by about that much, and those from the blank were mostly more negative than the measured ones.", "threshold_shift_of_all_cells_V": {"mean": 0.125, "standard_error": 0.074, "cells": 128, "mean_from_the_stack_with_no_layer": 0.389}, "r2SCAN": {"vacuum_step_hafnia_less_silica_eV": -2.793, "slab_gap_eV": 2.514, "highest_filled_state_shares": {"Si": 0.04, "O": 0.95, "Hf": 0.0, "Be": 0.02, "Ti": 0.0}, "lowest_empty_state_shares": {"Si": 0.0, "O": 0.2, "Hf": 0.04, "Be": 0.01, "Ti": 0.75}, "threshold_shift_V": 0.928, "largest_force_left_eV_per_angstrom": 0.027, "dopants": {"Be": {"effective_coordination_number": 3.37, "oxygen_bond_angstrom": 1.582, "share_of_its_oxygens_on_Si": 0.59, "share_of_its_oxygens_on_Hf": 0.59}, "Ti": {"effective_coordination_number": 3.81, "oxygen_bond_angstrom": 1.867, "share_of_its_oxygens_on_Si": 0.25, "share_of_its_oxygens_on_Hf": 0.75}}, "Si_O_Si_bridges": 39, "oxygens_on_one_Si": 18, "O_O_bonds": 0}, "structure_from_the_learned_potentials": {"cell_angstrom": [10.5, 10.5, 28.0], "elements": "Si O O O O Si O Si O O O O O O O O Si O O O O Si Si O Si Si Si Si O O O O O O O O O Si O O O Si Si O O O Si O Si Si Si Si O O Si O O O O O O O Si Si O O Si Si O Si O O O O O O O Hf O O O O O O Hf Hf Hf Hf Hf Hf Hf O O Hf Hf Hf Hf Hf Hf Hf Hf Hf Hf O O O O O Hf O O O Hf O O Hf O O O O O O O O O O O O O Hf O O Hf O O O O O Hf O O O O O Be Ti Be Be O O O O Be O Ti O O O O Be O Be", "tags": "000001100110010111111111100010001000000110111110011101001001010011111110221112121112121112222121111112212212211121221112221222122211222211122112111111111111111111", "positions_angstrom": [[9.438, 1.567, 7.438], [3.667, 6.087, 7.598], [10.252, 8.343, 5.818], [7.912, 2.169, 7.591], [0.241, 3.894, 8.719], [10.24, 9.188, 11.845], [7.136, 0.255, 11.075], [0.986, 3.529, 7.346], [6.335, 0.138, 7.353], [6.896, 5.453, 11.47], [1.765, 7.106, 14.846], [3.45, 8.221, 9.121], [4.907, 9.695, 5.461], [1.439, 2.164, 10.679], [9.073, 8.654, 8.317], [10.29, 4.914, 11.262], [9.998, 4.244, 12.707], [4.866, 1.214, 11.949], [8.355, 3.891, 9.865], [3.497, 8.415, 13.27], [2.54, 1.363, 13.032], [6.396, 6.815, 10.87], [6.08, 1.409, 10.8], [9.916, 5.189, 14.051], [9.696, 4.717, 9.692], [6.342, 1.71, 7.708], [2.511, 9.424, 8.531], [1.383, 8.343, 6.021], [8.829, 9.196, 12.624], [2.467, 2.821, 7.468], [5.47, 8.047, 7.401], [5.261, 2.635, 6.892], [2.642, 3.938, 12.068], [9.355, 0.16, 6.658], [1.267, 4.969, 6.672], [10.402, 2.577, 6.582], [9.43, 6.233, 9.058], [3.481, 10.419, 5.873], [10.253, 1.352, 8.832], [1.813, 10.307, 9.641], [5.361, 6.574, 9.621], [2.72, 5.62, 6.351], [3.468, 10.192, 15.641], [6.61, 2.041, 13.751], [0.884, 8.701, 12.867], [5.746, 7.717, 12.1], [1.808, 2.516, 12.211], [7.583, 8.795, 6.073], [6.082, 9.27, 6.537], [2.021, 8.443, 13.95], [4.784, 7.403, 13.366], [9.043, 7.683, 9.585], [2.229, 6.995, 5.587], [10.4, 0.195, 11.29], [9.071, 9.065, 6.729], [2.196, 9.582, 5.302], [4.61, 3.469, 13.634], [1.453, 8.596, 7.627], [3.56, 4.339, 5.685], [7.595, 7.764, 10.294], [3.37, 10.364, 7.513], [10.193, 8.158, 10.621], [4.518, 7.212, 8.41], [3.714, 2.834, 6.372], [7.02, 4.5, 14.689], [4.105, 5.955, 13.054], [7.738, 3.155, 14.074], [3.407, 4.557, 13.317], [4.536, 0.31, 14.589], [0.683, 0.89, 10.059], [0.495, 3.012, 13.03], [3.457, 1.497, 5.442], [0.316, 9.974, 20.671], [3.82, 2.2, 20.879], [2.174, 5.795, 17.555], [8.52, 3.521, 12.715], [5.27, 0.931, 18.634], [7.319, 0.727, 22.26], [5.699, 3.609, 18.857], [7.314, 9.973, 20.673], [3.604, 3.361, 17.07], [5.513, 6.274, 18.726], [2.066, 3.717, 19.093], [5.566, 7.134, 22.691], [7.402, 5.4, 18.659], [3.818, 0.726, 22.258], [9.125, 2.593, 17.189], [6.97, 10.24, 18.653], [6.82, 0.551, 15.211], [2.067, 8.565, 21.155], [9.068, 3.318, 21.175], [9.065, 4.692, 22.644], [2.068, 1.877, 22.695], [8.563, 5.806, 15.471], [5.567, 8.564, 21.155], [0.442, 9.955, 18.535], [1.921, 2.28, 17.63], [4.992, 3.796, 15.611], [5.545, 7.537, 16.894], [3.986, 4.842, 18.452], [3.693, 10.116, 18.579], [7.316, 5.984, 22.27], [3.816, 5.984, 22.269], [5.451, 8.841, 18.974], [9.066, 7.133, 22.69], [5.566, 9.938, 22.622], [8.063, 4.43, 17.015], [2.065, 4.692, 22.644], [5.568, 3.316, 21.176], [8.536, 2.334, 15.239], [9.166, 6.2, 19.072], [2.076, 0.866, 19.051], [0.316, 5.983, 22.268], [3.049, 0.758, 16.784], [3.815, 4.724, 20.69], [0.318, 0.727, 22.258], [8.887, 9.356, 18.71], [7.624, 1.527, 17.982], [0.058, 8.836, 16.911], [0.316, 4.725, 20.689], [5.567, 4.692, 22.644], [7.317, 4.726, 20.689], [10.264, 6.001, 16.585], [0.317, 2.202, 20.88], [9.07, 9.937, 22.623], [2.066, 7.133, 22.689], [4.053, 9.047, 16.705], [3.817, 7.448, 20.874], [0.316, 7.447, 20.872], [9.067, 8.563, 21.156], [2.674, 4.545, 14.789], [0.074, 1.175, 17.495], [2.069, 3.316, 21.175], [9.068, 1.876, 22.697], [7.317, 7.447, 20.872], [7.319, 2.202, 20.881], [2.102, 9.698, 14.968], [9.297, 3.543, 19.039], [0.207, 5.052, 18.564], [5.57, 1.876, 22.698], [2.068, 9.939, 22.624], [8.609, 7.731, 14.926], [5.447, 7.462, 14.85], [3.812, 9.972, 20.67], [3.931, 0.78, 13.106], [1.47, 5.657, 15.853], [5.524, 2.556, 12.666], [7.431, 9.881, 12.244], [2.084, 8.802, 19.004], [4.865, 5.532, 16.565], [5.779, 1.677, 9.242], [6.344, 2.93, 11.376], [7.323, 4.08, 10.971], [5.886, 2.217, 16.353], [8.831, 8.721, 16.575], [0.506, 3.653, 16.947], [7.513, 6.974, 17.074], [8.702, 10.151, 15.399], [6.871, 9.788, 13.721], [8.322, 9.088, 14.11], [6.748, 9.478, 16.762], [5.99, 2.21, 17.988]]}, "structure_after_r2SCAN": {"cell_angstrom": [10.5, 10.5, 28.0], "elements": "Si O O O O Si O Si O O O O O O O O Si O O O O Si Si O Si Si Si Si O O O O O O O O O Si O O O Si Si O O O Si O Si Si Si Si O O Si O O O O O O O Si Si O O Si Si O Si O O O O O O O Hf O O O O O O Hf Hf Hf Hf Hf Hf Hf O O Hf Hf Hf Hf Hf Hf Hf Hf Hf Hf O O O O O Hf O O O Hf O O Hf O O O O O O O O O O O O O Hf O O Hf O O O O O Hf O O O O O Be Ti Be Be O O O O Be O Ti O O O O Be O Be", "tags": "000001100110010111111111100010001000000110111110011101001001010011111110221112121112121112222121111112212212211121221112221222122211222211122112111111111111111111", "positions_angstrom": [[9.438, 1.567, 7.438], [3.667, 6.087, 7.598], [10.252, 8.343, 5.818], [7.912, 2.169, 7.591], [0.241, 3.894, 8.719], [10.222, 9.26, 11.793], [7.157, 0.4, 11.039], [0.986, 3.529, 7.346], [6.335, 0.138, 7.353], [6.935, 5.57, 11.503], [1.852, 7.323, 14.77], [3.45, 8.221, 9.121], [4.907, 9.695, 5.461], [1.459, 2.21, 10.673], [9.073, 8.654, 8.317], [10.324, 4.968, 11.212], [10.007, 4.342, 12.658], [4.865, 1.364, 11.908], [8.348, 3.941, 9.852], [3.512, 8.684, 13.15], [2.582, 1.565, 13.056], [6.413, 6.902, 10.845], [6.081, 1.53, 10.765], [9.916, 5.347, 13.96], [9.705, 4.731, 9.666], [6.342, 1.71, 7.708], [2.511, 9.424, 8.531], [1.383, 8.343, 6.021], [8.807, 9.279, 12.56], [2.467, 2.821, 7.468], [5.47, 8.047, 7.401], [5.261, 2.635, 6.892], [2.588, 4.102, 11.996], [9.355, 0.16, 6.658], [1.267, 4.969, 6.672], [10.402, 2.577, 6.582], [9.43, 6.233, 9.058], [3.481, 10.419, 5.873], [10.253, 1.352, 8.832], [1.831, 10.328, 9.648], [5.373, 6.586, 9.627], [2.72, 5.62, 6.351], [3.477, 10.426, 15.573], [6.55, 2.274, 13.71], [0.867, 8.831, 12.838], [5.772, 7.878, 12.027], [1.808, 2.65, 12.184], [7.583, 8.795, 6.073], [6.082, 9.27, 6.537], [2.054, 8.663, 13.869], [4.754, 7.619, 13.252], [9.065, 7.69, 9.573], [2.229, 6.995, 5.587], [10.392, 0.264, 11.26], [9.071, 9.065, 6.729], [2.196, 9.582, 5.302], [4.621, 3.737, 13.497], [1.453, 8.596, 7.627], [3.56, 4.339, 5.685], [7.615, 7.823, 10.264], [3.37, 10.364, 7.513], [10.206, 8.181, 10.614], [4.518, 7.212, 8.41], [3.714, 2.834, 6.372], [7.041, 4.724, 14.607], [4.017, 6.201, 12.925], [7.711, 3.356, 14.004], [3.378, 4.774, 13.198], [4.577, 0.517, 14.546], [0.713, 0.932, 10.042], [0.494, 3.118, 13.023], [3.457, 1.497, 5.442], [0.34, 10.31, 20.569], [3.844, 2.536, 20.777], [2.213, 6.074, 17.46], [8.53, 3.634, 12.66], [5.312, 1.227, 18.553], [7.343, 1.064, 22.158], [5.742, 3.905, 18.758], [7.338, 10.309, 20.571], [3.62, 3.626, 16.979], [5.498, 6.576, 18.615], [2.074, 4.016, 18.993], [5.59, 7.47, 22.589], [7.402, 5.681, 18.535], [3.842, 1.062, 22.157], [9.157, 2.858, 17.089], [7.003, 10.518, 18.549], [6.842, 0.785, 15.151], [2.091, 8.901, 21.054], [9.091, 3.654, 21.073], [9.089, 5.028, 22.543], [2.092, 2.214, 22.593], [8.6, 6.037, 15.348], [5.591, 8.9, 21.053], [0.475, 10.247, 18.437], [1.943, 2.568, 17.534], [4.992, 4.026, 15.485], [5.561, 7.783, 16.769], [4.002, 5.124, 18.338], [3.731, 10.421, 18.488], [7.34, 6.32, 22.168], [3.84, 6.321, 22.168], [5.482, 9.159, 18.908], [9.09, 7.469, 22.589], [5.589, 10.275, 22.52], [8.132, 4.7, 16.912], [2.089, 5.028, 22.542], [5.592, 3.652, 21.074], [8.497, 2.527, 15.174], [9.164, 6.482, 18.957], [2.116, 1.184, 18.968], [0.34, 6.32, 22.167], [3.042, 1.012, 16.689], [3.839, 5.06, 20.588], [0.342, 1.064, 22.157], [8.926, 9.64, 18.637], [7.661, 1.806, 17.892], [0.105, 9.082, 16.848], [0.34, 5.062, 20.587], [5.59, 5.028, 22.542], [7.341, 5.062, 20.587], [10.295, 6.283, 16.472], [0.341, 2.539, 20.778], [9.094, 10.273, 22.522], [2.09, 7.47, 22.587], [4.077, 9.305, 16.643], [3.841, 7.784, 20.772], [0.34, 7.783, 20.77], [9.091, 8.899, 21.054], [2.689, 4.756, 14.695], [0.101, 1.455, 17.409], [2.093, 3.652, 21.074], [9.092, 2.212, 22.595], [7.34, 7.783, 20.771], [7.343, 2.538, 20.779], [2.123, 9.912, 14.892], [9.325, 3.828, 18.941], [0.202, 5.342, 18.454], [5.594, 2.213, 22.596], [2.092, 10.275, 22.522], [8.637, 7.97, 14.861], [5.403, 7.684, 14.744], [3.836, 10.309, 20.569], [3.955, 0.947, 13.068], [1.502, 5.887, 15.775], [5.492, 2.749, 12.577], [7.437, 10.01, 12.189], [2.118, 9.116, 18.915], [4.928, 5.747, 16.465], [5.738, 1.717, 9.218], [6.324, 3.072, 11.296], [7.318, 4.206, 10.927], [5.887, 2.482, 16.284], [8.878, 8.966, 16.497], [0.524, 3.939, 16.834], [7.515, 7.218, 16.967], [8.754, 10.386, 15.341], [6.913, 10.019, 13.678], [8.344, 9.309, 14.052], [6.764, 9.728, 16.673], [6.019, 2.497, 17.902]]}, "run_times": ["melt and quench of 2 cells with the learned potential PET-MAD, 64 runs (162 atoms): 3,351 to 7,059 s each on 4 vCPUs (AMD EPYC).", "r²SCAN relaxation, 128 runs (162 atoms): 124 to 1,234 s each on 16 vCPUs (AMD EPYC, Intel Xeon).", "HSE06 single point, 4 runs (162 atoms): 381 to 1,154 s each on 16 vCPUs (AMD EPYC, Intel Xeon)."]}